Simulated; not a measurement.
{"formula": "Zn3TeO6", "space_group": "C2/c", "property": "Bader charges", "method": {"name": "r²SCAN, with Bader's analysis of the density", "program": "our DFT code", "known_error": "In our tests on over 100 crystals, our DFT code's and VASP's mean charges of an element differed by 0.01 e in the median, and by about 0.3 e at most, in perchlorates, where our DFT code's match a calculation with all the electrons."}, "notes": ["Sites are numbered by element in the order of the structure's list, and are given only where an element's atoms differ by 0.05 e or more.", "A Bader charge is not an oxidation state: in a salt it's usually smaller, and in an alloy it also counts how the atoms share the space.", "Our own script averages the atoms' charges, and gives any maximum of the density on a bond between two like atoms of a non-metal or metalloid to those atoms.", "The values leave out spin–orbit coupling.", "The remaining notes are on the crystal's structure and ground state.", "A real form can lie above another if it is made at high pressure or temperature. DFT can also misrank two forms, as r²SCAN puts rutile above anatase, and hcp Co above bcc.", "The gap of an oxide of Zn, Cd, In or tetravalent Sn in r²SCAN is often half the real one."], "caution": "The crystal's structure or ground state is in some doubt; see the notes after the results.", "values": {"mean_charges_e": {"Zn": 1.38, "Te": 3.45, "O": -1.26}, "charges_of_unlike_sites_e": {"Te1": 3.41, "Te2": 3.46}, "mean_basin_volumes_Å3": {"Zn": 9.7, "Te": 8.5, "O": 12.6}}, "structure": {"cell": {"a": 14.878, "b": 8.848, "c": 10.352, "beta": 93.03}, "sites": [["Zn", "4e", 0, 0.2006, 0.25], ["Zn", "8f", 0.0263, 0.3498, 0.5507], ["Zn", "8f", 0.1367, 0.1383, 0.7575], ["Zn", "8f", 0.1626, 0.2652, 0.0576], ["Zn", "8f", 0.2036, 0.1384, 0.4265], ["Te", "4a", 0, 0, 0], ["Te", "8f", 0.1641, 0.4978, 0.3039], ["O", "8f", 0.0708, 0.0215, 0.1583], ["O", "8f", 0.0715, 0.1603, 0.9288], ["O", "8f", 0.0733, 0.1639, 0.4396], ["O", "8f", 0.0729, 0.4978, 0.9277], ["O", "8f", 0.1004, 0.343, 0.2035], ["O", "8f", 0.1094, 0.3423, 0.7], ["O", "8f", 0.2249, 0.3456, 0.9031], ["O", "8f", 0.2368, 0.3493, 0.3985], ["O", "8f", 0.2421, 0.0194, 0.8202]], "relaxed_in": "r²SCAN", "starting_structure": "a measured one from the Crystallography Open Database"}, "ground_state": {"method": "r²SCAN", "program": "our DFT code", "energy_above_hull_meV_per_atom": 6, "magnetic_order": "none"}, "notes_on_the_results": {"notes": ["The remaining notes are on the crystal's structure and ground state.", "The crystal lies 6 meV per atom above another structure of this formula, one built by analogy with a form of Zn₂CoTeO₆, in space group C2/c too but with its atoms arranged differently."]}, "run_times": {"this_property": ["Our DFT code, r²SCAN single point with Bader charges (60 atoms, 60 k-points): 1.7 min on 16 vCPUs (Intel Xeon)."]}}